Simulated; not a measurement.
{"formula": "Ca3LaZn4", "space_group": "P4/mmm", "property": "electric field gradients and quadrupole couplings", "method": {"name": "r²SCAN", "program": "dft", "known_error": "In our tests on 74 crystals, none a known magnet or with a U, 83 quadrupole couplings lay typically 10% from the measured ones, but small ones can be far off, and in four salts with nearly degenerate d orbitals Fe's Mössbauer splittings were mostly 1.6 to 3 times too large."}, "notes": ["The gradients are for atoms at rest. Vzz is the tensor's principal value of largest size. A coupling is the size of eQVzz/h, for the isotope's tabulated quadrupole moment Q (Stone, IAEA, INDC(NDS)-0833, 2021). A site's number counts its element's sites in the structure's order.", "The gradients are those of the magnetic state, whose order, uneven filling of the orbitals or slight distortion can give a site a gradient or an asymmetry that the structure's symmetry forbids. Where it makes a site's atoms differ, the largest is given. An NQR line leaves out the hyperfine field of that order, which would split it."], "caution": "Some of these results are doubtful; see the notes after them.", "values": {"sites": {"Ca1": {"Vzz_1e21_V_per_m2": 0.3, "asymmetry": 0.0, "isotope": "43Ca", "quadrupole_coupling_size_MHz": 0.301, "highest_NQR_line_MHz": 0.064}, "Ca2": {"Vzz_1e21_V_per_m2": -0.1, "asymmetry": 0.0, "isotope": "43Ca", "quadrupole_coupling_size_MHz": 0.103, "highest_NQR_line_MHz": 0.022}, "La": {"Vzz_1e21_V_per_m2": -2.94, "asymmetry": 0.0, "Vzz_axis": "along c", "isotope": "139La", "quadrupole_coupling_size_MHz": 14.6, "highest_NQR_line_MHz": 3.13}, "Zn1": {"Vzz_1e21_V_per_m2": 0.08, "asymmetry": 0.0, "isotope": "67Zn", "quadrupole_coupling_size_MHz": 0.239, "highest_NQR_line_MHz": 0.072}, "Zn2": {"Vzz_1e21_V_per_m2": null}}}, "structure": {"cell": {"a": 3.681, "c": 14.751}, "sites": [["Ca", "1a", 0, 0, 0], ["Ca", "2g", 0, 0, 0.2455], ["La", "1b", 0, 0, 0.5], ["Zn", "2h", 0.5, 0.5, 0.1221], ["Zn", "2h", 0.5, 0.5, 0.369]], "relaxed_in": "r²SCAN", "starting_structure": "a guess, made by putting other elements into a known structure and scaling its cell"}, "ground_state": {"method": "r²SCAN", "program": "dft", "energy_above_hull_meV_per_atom": 31, "magnetic_order": "ferromagnetic", "kind_of_order_is_decided_in_this_method": false}, "notes_on_the_results": {"notes": ["In 10²¹ V/m², Vzz comes out as +0.17 (asymmetry 0.00) at Zn2. That isn't given as a value, since it changes much with the k-points.", "At Ca1, Ca2 and Zn1, a coarser mesh of k-points may change the gradient by up to a quarter, or by 0.04 × 10²¹ V/m² where it is small.", "The remaining notes are on the crystal's structure and ground state.", "Another structure of this formula, one from Alexandria in space group P4/mmm too but with its atoms arranged differently, lies 17 meV per atom below the crystal.", "The magnetic order is undecided, since a rougher run with opposed spins, which are slight within the atomic spheres, ended near or below parallel spins and wasn't followed up. DFT often gives a metal weak moments that the real one lacks, so this one's may not be real."]}, "run_times": {"this_property": ["r²SCAN single point with electric field gradients, 2 runs (8 atoms, spin-polarised): 16 s (864 k-points) and 26 s (1,936 k-points) on 16 vCPUs (AMD EPYC)."]}}